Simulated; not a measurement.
{"title": "Dissociative adsorption, on bare Ge(100), with buckled dimers (p(2×2)): NH₃ dissociates at a bond to H", "sort": "dissociative adsorption", "process": "Steps of this sort occur in chemical vapour and atomic layer deposition. These molecules and this surface are one of many combinations that were calculated for comparison, and need not be a working process.", "equation": "NH₃ → NH₂* + H*", "notation": "A star marks what is bound to the surface.", "surface": "bare Ge(100), with buckled dimers (p(2×2))", "molecules": ["NH₃, ammonia"], "series": [{"series": "on several surfaces: NH₃ dissociates at a bond to H", "what_changes": "the surface", "here": "bare Ge(100), with buckled dimers (p(2×2))"}, {"series": "on bare Ge(100), with buckled dimers (p(2×2)): HY dissociates at a bond to H", "what_changes": "the molecule HY", "here": "NH₃"}], "method": {"slab": "The slab was cut from the bulk crystal, with 7 atomic layers and an H-capped back. The lowest 2 layers and their H are held. The cell has r²SCAN+rVV10's own lattice constants. The p(2×2) buckling stands in for the real face's closely related c(4×2). For this record DFT relaxed all but the 32 held atoms of the slab's 72 (Ge₅₆H₁₆), in a periodic cell of 11.31 by 11.31 Å at 90° (1.28 nm²) that is 25 Å high.", "dft": "Plane-wave PAW DFT in our DFT code, with a cutoff of 510 eV (around which the plane waves fade out), a 2×2 mesh of k-points shifted from Γ by 0.5 and 0.5 of a step, Gaussian smearing of 0.01 eV and a dipole correction. Each gas is one molecule in a box, at the same cutoff. Structures were converged on r²SCAN+rVV10's own forces, to 0.03 eV/Å unless a doubt says otherwise, by our optimiser, in which a learned potential only chooses the next point. Each energy is then a single point with a search for lower electronic states, magnetic ones included. The values in HSE06-D3(BJ), rev-vdW-DF2 and RPBE are such single points on r²SCAN+rVV10's structures, and not those methods' own minima or saddles. RPBE has no dispersion term, so can put a state that dispersion binds, as it does a large adsorbed molecule, far too high.", "search": "Paths were searched with the potential PET-MAD (PET-MAD-S 1.6, learned from r²SCAN without spin), with D3(BJ) added. From 4 choices of reacting atoms it relaxed 200 poses with the bonds half made, tried to climb from 27 of them to saddles, and drove the bonds from 20 other starts, and found 45 paths, repeats included. The choices were of these sorts: with the molecule's H brought to a Ge atom bonded to three Ge, and its N to a Ge atom bonded to three Ge, across the bond between those; with the molecule's H brought to a Ge atom bonded to three Ge, and its N to a Ge atom bonded to three Ge. A second learned potential made 138 further searches for saddles and relaxed 200 poses of the adsorbed gas. 5 of the lowest paths were then tried in DFT. The record gives one that runs downhill from the gas if there is one, and otherwise the lowest, preferring those without side reactions. Each saddle has a negative curvature in DFT, and was followed down on both sides. A lower path, or another reaction altogether, may exist. Any barrier between the gas and the path's start wasn't searched for in DFT.", "zero_point_terms": "They are harmonic, from the vibrations of 11 atoms at and around the reacting bonds, with all the others held. Each is for r²SCAN+rVV10's own states, and needn't suit a method whose value is between others.", "warnings": "The optimiser's points go through the program's interface for dynamics, which can warn of a trajectory's energy whenever the search jumps to an unrelated structure. A real change of electronic state at a given structure shows against its single point, and is then listed as a doubt."}, "known_errors": ["This sort of step missed our check against measurements. Against 2 measured activation energies of water's and methanol's sticking on Si(001), with zero-point terms added, r²SCAN+rVV10 was off by 0.45 eV on average (123% of their mean size), and too low in each. On the same structures the error was 0.27 eV (74%) in HSE06-D3(BJ), 0.33 eV (92%) in rev-vdW-DF2, 0.15 eV (40%) in RPBE. An apparent activation energy of sticking is only a rough measure of the saddle's energy from the gas. No precursor was checked.", "In 97 random steps of this kind, searched with one potential, a second search with twice the tries found a path more than 0.1 eV lower, or one with no barrier, in 16, where barriers averaged 0.9 eV. Three slower ones hadn't ended, and neither search can find a mechanism that wasn't among its routes.", "On our structures, mostly of non-metals, VASP's single points repeated 133 of r²SCAN+rVV10's barriers to 0.008 eV on average (1% of their mean size), and 159 reaction energies to 0.012 eV (1%). A finer k-mesh moved such values by under 0.01 eV on average (under 1%), and by 0.17 eV at most.", "Energies are electronic ones, extrapolated to no smearing, with no zero-point, thermal or entropy terms and no spin–orbit coupling. They hold for this slab and coverage, and the slab's size wasn't varied for this case."], "reacting_bonds": {"site_and_mechanism": "with the molecule's H brought to a Ge atom bonded to three Ge, and its N to a Ge atom bonded to three Ge", "bonds_to_form": ["H74–Ge52", "N73–Ge53"], "bonds_to_break": ["H74–N73"]}, "outcome": "One saddle was found on the path.", "values": [{"quantity": "barrier", "definition": "The energy of the saddle less that of the path's start.", "eV": {"r²SCAN+rVV10": 1.26, "HSE06-D3(BJ)": 1.42, "rev-vdW-DF2": 1.23, "RPBE": 1.29}, "agreement": "The slab's 3 methods with dispersion span 0.19 eV, or 15% of r²SCAN+rVV10's value.", "zero_point_term_to_add_eV": {"r²SCAN+rVV10": -0.2}}, {"quantity": "saddle's energy from the gas", "definition": "The energy of the saddle less that of the reactants apart. It's negative where the saddle lies below the gas's level.", "eV": {"r²SCAN+rVV10": 0.04, "HSE06-D3(BJ)": 0.23, "rev-vdW-DF2": 0.23, "RPBE": 0.65}, "agreement": "The slab's 3 methods with dispersion agree on the sign, and span 0.19 eV. RPBE, without dispersion, has the same sign as r²SCAN+rVV10.", "zero_point_term_to_add_eV": {"r²SCAN+rVV10": -0.07}}, {"quantity": "reverse barrier", "definition": "The energy of the saddle less that of the path's end.", "eV": {"r²SCAN+rVV10": 0.87, "HSE06-D3(BJ)": 0.94, "rev-vdW-DF2": 0.72, "RPBE": 0.8}, "agreement": "The slab's 3 methods with dispersion span 0.22 eV, or 25% of r²SCAN+rVV10's value.", "zero_point_term_to_add_eV": {"r²SCAN+rVV10": -0.04}}, {"quantity": "adsorption energy", "definition": "The energy of the path's start less that of the reactants apart. It's negative where the gas binds. In that state Ge53–N73 formed already, though none of the step's bonds has parted. Only places near the reacting sites were searched.", "eV": {"r²SCAN+rVV10": -1.22, "HSE06-D3(BJ)": -1.19, "rev-vdW-DF2": -1.0, "RPBE": -0.64}, "agreement": "The slab's 3 methods with dispersion agree on the sign, and span 0.22 eV, or 18% of r²SCAN+rVV10's value. RPBE, without dispersion, has the same sign as r²SCAN+rVV10.", "zero_point_term_to_add_eV": {"r²SCAN+rVV10": 0.13}}, {"quantity": "reaction energy", "definition": "The energy of the path's end less that of the reactants apart. It's negative where the step releases energy. The product is the minimum in which this path ends, and may not be the lowest.", "eV": {"r²SCAN+rVV10": -0.84, "HSE06-D3(BJ)": -0.7, "rev-vdW-DF2": -0.49, "RPBE": -0.15}, "agreement": "The slab's 3 methods with dispersion agree on the sign, and span 0.35 eV, or 42% of r²SCAN+rVV10's value. RPBE, without dispersion, has the same sign as r²SCAN+rVV10.", "zero_point_term_to_add_eV": {"r²SCAN+rVV10": -0.03}}, {"quantity": "reaction energy to the lowest product found", "definition": "The same equation's energy, to the lowest product of a separate search over sites and conformers, which a learned potential proposed and DFT relaxed. No path to that product was calculated. This case's series take this value. Its route or site, before it relaxed: with the molecule's H brought to a Ge atom bonded to three Ge, and its N to a Ge atom bonded to three Ge, across the bond between those. In it Ge50 is bonded to H74, Ge47, Ge42 and Ge53; Ge53 is bonded to N73, Ge45, Ge46 and Ge50; N73 is bonded to H75, H76 and Ge53; H74 is bonded to Ge50.", "eV": {"r²SCAN+rVV10": -1.07, "HSE06-D3(BJ)": -0.97, "rev-vdW-DF2": -0.68, "RPBE": -0.35}, "agreement": "The slab's 3 methods with dispersion agree on the sign, and span 0.39 eV, or 36% of r²SCAN+rVV10's value. RPBE, without dispersion, has the same sign as r²SCAN+rVV10."}], "rate_constants": {"about": "log₁₀ of rates in s⁻¹ over one saddle at one site, by harmonic transition-state theory. Each takes its method's energies, and r²SCAN+rVV10's quantum vibrations of the atoms that the zero-point terms cover, with those under 50 cm⁻¹ raised to that. The spread is that of the methods with dispersion. It isn't the whole error, since tunnelling, other paths, anharmonic motion and the other atoms' entropy are left out. None is given where a barrier is too low for the theory, or from a molecule that the method binds by under 3kT. They haven't been checked against measurements, and aren't rates of growth or etching.", "tables": [{"of": "From the gas over the saddle. It's for a free site and an ideal gas at 1 Torr, and holds while adsorbed molecules mostly desorb again. None is given where they would mostly fill the site.", "rates": [{"celsius": 200, "log10_per_second": {"r²SCAN+rVV10": null, "HSE06-D3(BJ)": null, "rev-vdW-DF2": 0.0, "RPBE": -4.4}}, {"celsius": 300, "log10_per_second": {"r²SCAN+rVV10": 2.0, "HSE06-D3(BJ)": 0.3, "rev-vdW-DF2": 0.3, "RPBE": -3.3}, "spread_in_decades": 1.7}, {"celsius": 400, "log10_per_second": {"r²SCAN+rVV10": 2.0, "HSE06-D3(BJ)": 0.6, "rev-vdW-DF2": 0.6, "RPBE": -2.6}, "spread_in_decades": 1.4}]}, {"of": "From the path's start over the saddle. The molecule can desorb instead, so this doesn't rank gases by how readily they react.", "rates": [{"celsius": 100, "log10_per_second": {"r²SCAN+rVV10": -2.4, "HSE06-D3(BJ)": -4.6, "rev-vdW-DF2": -2.0, "RPBE": -2.8}, "spread_in_decades": 2.6}, {"celsius": 200, "log10_per_second": {"r²SCAN+rVV10": 0.6, "HSE06-D3(BJ)": -1.1, "rev-vdW-DF2": 1.0, "RPBE": 0.3}, "spread_in_decades": 2.1}, {"celsius": 300, "log10_per_second": {"r²SCAN+rVV10": 2.6, "HSE06-D3(BJ)": 1.2, "rev-vdW-DF2": 2.9, "RPBE": 2.4}, "spread_in_decades": 1.7}, {"celsius": 400, "log10_per_second": {"r²SCAN+rVV10": 4.0, "HSE06-D3(BJ)": 2.8, "rev-vdW-DF2": 4.3, "RPBE": 3.8}, "spread_in_decades": 1.5}]}, {"of": "Backwards from the path's end over the saddle.", "rates": [{"celsius": 100, "log10_per_second": {"r²SCAN+rVV10": 1.1, "HSE06-D3(BJ)": 0.2, "rev-vdW-DF2": 3.2, "RPBE": 2.1}, "spread_in_decades": 3.0}, {"celsius": 200, "log10_per_second": {"r²SCAN+rVV10": 3.4, "HSE06-D3(BJ)": 2.8, "rev-vdW-DF2": 5.1, "RPBE": 4.2}, "spread_in_decades": 2.3}, {"celsius": 300, "log10_per_second": {"r²SCAN+rVV10": 5.0, "HSE06-D3(BJ)": 4.4, "rev-vdW-DF2": 6.4, "RPBE": 5.6}, "spread_in_decades": 2.0}, {"celsius": 400, "log10_per_second": {"r²SCAN+rVV10": 6.1, "HSE06-D3(BJ)": 5.6, "rev-vdW-DF2": 7.3, "RPBE": 6.6}, "spread_in_decades": 1.7}]}]}, "states": {"about": "All of these are r²SCAN+rVV10's, unless a key names another method. An atom's number is its place in the cell, and a bonded neighbour is any atom within about 1.3 times the sum of the covalent radii, which at a saddle can be a mere contact. Energies count from the surface before the step, with any arriving gas far away. An imaginary wavenumber is from DFT's curvature along a direction that the optimiser's model gave, so its size is a lower limit. Stiff vibrations are the harmonic ones above 1300 cm⁻¹, of the atoms around the reacting bonds alone. Bader's charges are left out where their basins were doubtful, and on a slab with covalent bonds between like atoms, where their signs can mislead. Löwdin's are on another scale, and are too positive by the electrons that their orbitals miss, as their mean shows. A slab's gap and edges are those of the whole thin slab at its k-points, surface states and underside included, so they aren't the material's own. Those points omit Γ, so they can overstate even the slab's gap, and serve only to compare states. Where a molecule has no bound empty level, its LUMO is a state of its box. The dipole is the whole cell's, and is positive where its positive end is on top.", "in_order": [{"state": "the surface before the step", "is": "a minimum", "bonded_neighbours_Å": {"Ge52": "Ge44 2.53, Ge45 2.53, Ge49 2.53", "Ge53": "Ge46 2.44, Ge45 2.44, Ge50 2.53"}, "loewdin_charges_e": {"Ge52": -0.09, "Ge53": 0.2, "mean of all atoms": 0.03}, "gap_eV": {"r²SCAN+rVV10": 0.42, "HSE06-D3(BJ)": 0.76}, "band_edges_from_the_vacuum_eV": {"r²SCAN+rVV10": {"highest_filled": -5.0, "lowest_empty": -4.58}, "HSE06-D3(BJ)": {"highest_filled": -5.1, "lowest_empty": -4.34}}, "dipole_e_Å": -0.15}, {"state": "the arriving gas", "is": "a molecule of NH₃", "lengths_Å": {"H74–N73": 1.01}, "stiff_vibrations_per_cm": [1669, 1671, 3472, 3592, 3593], "bonded_neighbours_Å": {"N73": "H75 1.01, H74 1.01, H76 1.01", "H74": "N73 1.01"}, "loewdin_charges_e": {"N73": -0.82, "H74": 0.33, "mean of all atoms": 0.04}, "homo_lumo_gap_eV": {"r²SCAN+rVV10": 6.23, "HSE06-D3(BJ)": 6.76}}, {"state": "the path's start", "is": "a minimum", "energy_eV": -1.22, "lengths_Å": {"H74–Ge52": 3.45, "N73–Ge53": 2.12, "H74–N73": 1.02}, "stiff_vibrations_per_cm": [1633, 1641, 3416, 3524, 3545], "bonded_neighbours_Å": {"Ge52": "Ge49 2.52, Ge44 2.52, Ge45 2.53", "Ge53": "N73 2.12, Ge45 2.46, Ge46 2.46, Ge50 2.57", "N73": "H76 1.02, H74 1.02, H75 1.02, Ge53 2.12", "H74": "N73 1.02"}, "loewdin_charges_e": {"Ge52": -0.18, "Ge53": 0.24, "N73": -0.62, "H74": 0.36, "mean of all atoms": 0.03}, "gap_eV": {"r²SCAN+rVV10": 0.51, "HSE06-D3(BJ)": 0.85}, "dipole_e_Å": 0.36}, {"state": "the saddle", "is": "a saddle", "energy_eV": 0.04, "lengths_Å": {"H74–Ge52": 1.72, "N73–Ge53": 1.95, "H74–N73": 1.64}, "angles_deg": {"N73–H74–Ge52": 145, "H74–N73–Ge53": 105}, "imaginary_wavenumber_per_cm": 978, "stiff_vibrations_per_cm": [1546, 3458, 3558], "bonded_neighbours_Å": {"Ge52": "H74 1.72, Ge45 2.46, Ge49 2.49, Ge44 2.49", "Ge53": "N73 1.95, Ge45 2.45, Ge46 2.52, Ge50 2.57", "N73": "H76 1.02, H75 1.02, Ge53 1.95", "H74": "Ge52 1.72"}, "loewdin_charges_e": {"Ge52": -0.06, "Ge53": 0.31, "N73": -0.71, "H74": 0.11, "mean of all atoms": 0.03}, "gap_eV": {"r²SCAN+rVV10": 0.5, "HSE06-D3(BJ)": 0.85}, "dipole_e_Å": 0.12}, {"state": "the path's end", "is": "a minimum", "energy_eV": -0.84, "lengths_Å": {"H74–Ge52": 1.53, "N73–Ge53": 1.86, "H74–N73": 3.86}, "stiff_vibrations_per_cm": [1559, 2069, 3483, 3579], "bonded_neighbours_Å": {"Ge52": "H74 1.53, Ge44 2.45, Ge45 2.45, Ge49 2.50", "Ge53": "N73 1.86, Ge45 2.46, Ge46 2.49, Ge50 2.58", "N73": "H76 1.01, H75 1.01, Ge53 1.86", "H74": "Ge52 1.53"}, "loewdin_charges_e": {"Ge52": 0.11, "Ge53": 0.4, "N73": -0.81, "H74": 0.0, "mean of all atoms": 0.03}, "gap_eV": {"r²SCAN+rVV10": 0.46, "HSE06-D3(BJ)": 0.81}, "dipole_e_Å": -0.09}]}, "structures": {"about": "Positions in Å of the reacting groups and the atoms that hold them, with the vacuum along +z. The slab is periodic in its plane, so two bonded atoms may be printed a cell apart. The minima and saddles are r²SCAN+rVV10's.", "the path's start": "Ge44 7.12 1.56 14.07; Ge45 9.74 4.24 14.00; Ge46 12.74 7.23 14.03; Ge49 6.37 4.96 14.83; Ge50 8.94 8.02 15.69; Ge52 8.07 3.29 15.64; Ge53 10.70 6.27 15.01; N73 11.31 5.52 16.89; H74 10.52 5.04 17.32; H75 12.07 4.86 16.79; H76 11.62 6.27 17.51", "the saddle": "Ge44 7.13 1.50 14.12; Ge45 9.77 4.33 13.76; Ge46 12.67 7.13 14.19; Ge49 6.30 5.03 14.81; Ge50 8.88 8.00 15.70; Ge52 8.12 3.43 15.36; Ge53 10.58 6.14 15.19; N73 10.48 5.04 16.80; H74 9.21 4.04 16.53; H75 11.26 4.41 16.92; H76 10.37 5.56 17.67", "the path's end": "Ge44 7.03 1.44 13.98; Ge45 9.88 4.33 14.03; Ge46 12.67 7.17 14.09; Ge49 6.22 5.08 14.82; Ge50 8.91 8.04 15.71; Ge52 7.97 3.34 15.20; Ge53 10.72 6.25 15.33; N73 11.09 5.58 17.03; H74 8.16 3.07 16.70; H75 11.88 4.95 17.05; H76 11.26 6.32 17.70"}, "run_times": ["search for the step's paths with the learned potential PET-MAD and D3(BJ) (76 atoms): 1,484 s on 16 vCPUs (Intel Xeon).", "first guesses at the step's saddles with the learned potential PET-MAD and D3(BJ) (76 atoms): 205 s on 16 vCPUs (AMD EPYC).", "searches for saddles and their ends with a learned potential, and not DFT, 3 runs (76 atoms): 7 to 284 s each on one shared H100.", "turning groups about their bonds, with no energies: 2 s on 4 vCPUs (AMD EPYC).", "relaxations with a learned potential, and not DFT, 2 runs (76 atoms): 37 to 46 s each on one shared H100.", "checks of the proposed structures with the learned potential PET-MAD and D3(BJ), 2 runs (76 atoms): 18 to 65 s each on 8 vCPUs (Intel Xeon).", "r²SCAN+rVV10 relaxation in our DFT code, with the learned potential PET-MAD choosing the steps, 9 runs (72 to 76 atoms): 42 to 219 s each on 16 vCPUs (AMD EPYC, Intel Xeon).", "r²SCAN+rVV10 single point in our DFT code, with a search for lower electronic states, 12 runs (72 to 76 atoms): 122 to 345 s each on 16 vCPUs (AMD EPYC, Intel Xeon).", "r²SCAN+rVV10 relaxation of a molecule in our DFT code, with the learned potential PET-MAD choosing the steps (4 atoms): 14 s on 8 vCPUs (AMD EPYC).", "r²SCAN+rVV10 single point of a molecule in our DFT code, with a search for lower electronic states (4 atoms): 14 s on 8 vCPUs (AMD EPYC).", "r²SCAN+rVV10 search for saddles and their ends in our DFT code, with the learned potential PET-MAD choosing the steps (76 atoms): 1,047 s on 16 vCPUs (AMD EPYC).", "search for the lowest product with the learned potential PET-MAD and D3(BJ) (76 atoms): 141 s on 16 vCPUs (Intel Xeon).", "rev-vdW-DF2 single point in our DFT code, with a search for lower electronic states, 2 runs (72 to 76 atoms): 105 to 220 s each on 16 vCPUs (AMD EPYC, Intel Xeon).", "RPBE single point in our DFT code, with a search for lower electronic states, 2 runs (72 to 76 atoms): 92 to 206 s each on 16 vCPUs (AMD EPYC, Intel Xeon).", "HSE06-D3(BJ) single point in our DFT code, with a search for lower electronic states (76 atoms): 620 s on 16 vCPUs (AMD EPYC).", "rev-vdW-DF2 single point of a molecule in our DFT code, with a search for lower electronic states (4 atoms): 11 s on 8 vCPUs (AMD EPYC).", "RPBE single point of a molecule in our DFT code, with a search for lower electronic states (4 atoms): 7 s on 8 vCPUs (AMD EPYC).", "HSE06-D3(BJ) single point of a molecule in our DFT code, with a search for lower electronic states (4 atoms): 15 s on 8 vCPUs (AMD EPYC).", "HSE06-D3(BJ) single point in our DFT code, with a search for lower electronic states (72 atoms): 21 s on one H200.", "rev-vdW-DF2 single points on 3 structures in our DFT code, with a search for lower electronic states (76 atoms): 701 s on 16 vCPUs (Intel Xeon).", "RPBE single points on 3 structures in our DFT code, with a search for lower electronic states (76 atoms): 884 s on 16 vCPUs (Intel Xeon).", "HSE06-D3(BJ) single points on 3 structures in our DFT code, with a search for lower electronic states (76 atoms): 2,616 s on 16 vCPUs (Intel Xeon).", "r²SCAN+rVV10 force constants by finite differences in our DFT code, 4 runs (72 to 76 atoms): 372 to 1,661 s each on 16 vCPUs (AMD EPYC, Intel Xeon).", "r²SCAN+rVV10 force constants by finite differences in our DFT code (4 atoms): 47 s on 8 vCPUs (AMD EPYC)."]}